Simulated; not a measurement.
{"formula": "C8H12MgN2O8", "space_group": "P2_1/c", "property": "relaxed structure and formation energy", "method": {"name": "r²SCAN+rVV10", "program": "dft", "known_error": "On molecular and organic crystals with hydrogen in our tests, none with a Hubbard U, it put 14 formation energies 0.1 eV per atom below their measured enthalpies, and made volumes 5% too small, on average. Its competing phases and elements may have used one too. Put on one zero, their energies agreed within 0.13 meV per atom in nine of ten, but about one magnetic run in fifty ended in another state."}, "notes": ["The hull is built from a list of measured and predicted phases of these elements, in the same method. Most of those were relaxed by a learned potential and then loosely by DFT, which in a few left the potential's cell as it was.", "The formation energy leaves out zero-point energy, which matters with so much hydrogen.", "An organic compound can lie far above the hull and still keep, since its bonds change only over high barriers.", "The groups are judged by their atoms' distances, and leave out bonds to metals.", "A label such as H1 counts that element's sites, in the structure's order.", "The formation energy is relative to N₂ molecules, H₂ molecules, hcp Mg, graphite and O₂ molecules.", "Our list of phases has no other structure of this formula, so none was compared.", "The gap in r²SCAN+rVV10 is typically 20 to 30% too narrow, by our tests."], "values": {"formation_energy_eV_per_atom": -0.809, "energy_above_hull_meV_per_atom": 128, "cohesive_energy_eV_per_atom": 4.81, "band_gap_eV": 4.54, "gap_is_direct": false, "least_direct_gap_eV": 4.57, "density_g_per_cm3": 1.92, "volume_Å3_per_atom": 8.03, "magnetic_order": "none", "covalent_groups_of_non_metals_per_formula_unit": {"C8H8N2O6": 1, "H2O": 2}, "dimensions_of_bonding": 3, "is_polar": false, "nearest_neighbours_Å": {"H–O": 0.98, "H–C": 1.08, "C–O": 1.25, "N–C": 1.33, "Mg–O": 2.05}, "neighbours": {"N": "3 C (1 at 1.33 and 2 at 1.45 Å)", "H1, H2, H3 and H5": "1 C at 1.08 to 1.10 Å", "H4": "1 O at 0.98 Å, facing 1 O at 1.80 Å (O–H···O 163°)", "H6": "1 O at 0.98 Å, facing 1 O at 1.74 Å (O–H···O 174°)", "Mg": "6 O (4 at 2.05 and 2 at 2.09 Å) [MgO₆ octahedron, angles 86 to 94°]", "C1": "2 O at 1.25 Å (125° apart) and 1 C at 1.53 Å", "C2 and C3": "2 H at 1.08 to 1.10 Å (108° apart), 1 N at 1.45 Å and 1 C at 1.49 to 1.53 Å (N–C–C 112 to 116°)", "C4": "1 O at 1.25 Å, 1 N at 1.33 Å (O–C–N 122°) and 1 C at 1.49 Å", "O1 and O2": "1 C at 1.25 Å and 1 Mg at 2.05 Å", "O3": "2 H at 0.98 Å (106° apart) and 1 Mg at 2.09 Å", "O4": "1 C at 1.25 Å"}, "lowest_mixture_of_other_formulas": [{"formula": "(NH4)2CO3·H2O", "space_group": "Pnma", "share_of_atoms": 0.548, "formation_energy_eV_per_atom": -0.855, "structure_is_from": "OQMD"}, {"formula": "C", "share_of_atoms": 0.194}, {"formula": "MgCO3", "space_group": "R-3c", "share_of_atoms": 0.161, "formation_energy_eV_per_atom": -2.26, "structure_is_from": "the Materials Project"}, {"formula": "H2O", "space_group": "R-3", "share_of_atoms": 0.097, "formation_energy_eV_per_atom": -1.067, "structure_is_from": "the Materials Project"}], "energy_above_that_mixture_meV_per_atom": 128}, "structure": {"cell": {"a": 7.603, "b": 9.385, "c": 7.37, "beta": 108.71}, "sites": [["N", "4e", 0.3596, 0.079, 0.5377], ["H", "4e", 0.1446, 0.0865, 0.6534], ["H", "4e", 0.2223, 0.609, 0.9199], ["H", "4e", 0.2561, 0.2508, 0.6514], ["H", "4e", 0.3466, 0.5874, 0.549], ["H", "4e", 0.3374, 0.6137, 0.1705], ["H", "4e", 0.3569, 0.079, 0.039], ["Mg", "2a", 0, 0, 0], ["C", "4e", 0.0521, 0.1892, 0.3808], ["C", "4e", 0.2052, 0.155, 0.5691], ["C", "4e", 0.348, 0.5754, 0.0339], ["C", "4e", 0.4937, 0.1521, 0.5007], ["O", "4e", 0.0301, 0.6936, 0.6343], ["O", "4e", 0.0161, 0.094, 0.2553], ["O", "4e", 0.2896, 0.4995, 0.5748], ["O", "4e", 0.4948, 0.2146, 0.9954]], "relaxed_in": "r²SCAN+rVV10", "before_relaxation": {"source": "a measured one from the Crystallography Open Database", "space_group": "P2_1/c", "cell": {"a": 7.567, "b": 9.377, "c": 7.786, "beta": 108.73}, "sites": [["N", "4e", 0.3589, 0.077, 0.5327], ["H", "4e", 0.1479, 0.0915, 0.6307], ["H", "4e", 0.2385, 0.6068, 0.9332], ["H", "4e", 0.2497, 0.2375, 0.6306], ["H", "4e", 0.336, 0.58, 0.543], ["H", "4e", 0.34, 0.6113, 0.1425], ["H", "4e", 0.346, 0.071, 0.042], ["Mg", "2a", 0, 0, 0], ["C", "4e", 0.0591, 0.1898, 0.3773], ["C", "4e", 0.2052, 0.1512, 0.5616], ["C", "4e", 0.3512, 0.5783, 0.0283], ["C", "4e", 0.4897, 0.1525, 0.5018], ["O", "4e", 0.0214, 0.6938, 0.6334], ["O", "4e", 0.0296, 0.099, 0.251], ["O", "4e", 0.2823, 0.5053, 0.5627], ["O", "4e", 0.4893, 0.2151, 0.9984]]}}, "measured": ["Measured at 301 K: a = 7.567 Å, b = 9.377 Å, c = 7.786 Å and β = 108.73° (Chen et al., CrystEngComm, 2013; COD 7209991). The relaxed volume is 4.8% smaller. In the measured cell, the relaxed fractional coordinates put every atom but H within 0.13 Å of its measured place, and every H within 0.23 Å. A measured place of H is often rough, above all where it was found with X-rays, which hardly see H and put it too near the atom that it is bonded to. One C atom's nearest N in the measured crystal lies at 1.30 Å, and in the relaxed one those two lie 1.33 Å apart. Either the calculation or the measurement may be at fault, since published coordinates are often much less sure than the cell."], "notes_on_the_results": {"notes": ["DFT reaches this structure both by itself and after a learned potential has taken the relaxation's first steps. No distortion of lower symmetry was looked for, except any that an order of spins or orbitals brings, so the crystal may be unstable against one.", "No moments survive from a start with parallel spins.", "The band gap is indirect, from Γ to the zone-boundary point k = (0.5, 0, 0). The least direct gap lies at Γ. Here k is in the reciprocal axes of the conventional cell."]}, "run_times": {"relaxation_and_ground_state": ["The learned potential PET-MAD, first guess at the structure, which DFT may not use (62 atoms): 35 s on 4 vCPUs (AMD EPYC).", "r²SCAN+rVV10 single point, 3 runs (62 atoms): from 13 s (20 k-points, spin-polarised) to 17 s (90 k-points) on 16 vCPUs (AMD EPYC), summing to 45 s.", "r²SCAN+rVV10 relaxation, 2 runs (62 atoms): 19 s (16 k-points, 9 steps) and 22 s (20 k-points, 10 steps) on 16 vCPUs (AMD EPYC).", "r²SCAN+rVV10 single point with band energies, 2 runs (62 atoms, 20 k-points): 10 s (bands at 20 k-points) and 25 s (bands at 71 k-points) on 16 vCPUs (AMD EPYC).", "Together these used 35 vCPU-minutes."]}}